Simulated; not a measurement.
{"title": "A matched pair for the selective deposition of HfO₂: Hf(NMe₂)₄, with EtOH as the inhibitor, on W(110) and on ZrO₂", "precursor": "Hf(NMe₂)₄ [tetrakis(dimethylamido)hafnium]", "inhibitor": "EtOH [ethanol]", "co-reactant": "H₂O [water]", "series": ["Selective deposition: Hf(NMe₂)₄ [tetrakis(dimethylamido)hafnium], after each inhibitor, on two surfaces. The first is bare W(110), and the second is hydroxylated monoclinic ZrO₂(-111), with 4.5 bridging OH per nm²", "Selective deposition: Hf(NMe₂)₄ [tetrakis(dimethylamido)hafnium], after EtOH [ethanol], on two surfaces. The first is bare W(110), and the second is each member in turn"], "method": "Plane-wave PAW DFT, on periodic slabs. Learned potentials quenched any glass and proposed the poses and paths, and r²SCAN+rVV10 refined the lowest, so it gives the structures, bond lengths and charges. The other functionals' energies are single points on those structures, with hybrids only where the slab has a gap. A lower pose or path may exist, and only a few sorts of first reaction were searched. On a layer those were up to three sorts at what is left of the surface, and one attack on the inhibitor.", "known_errors": "Such calculations failed our test of whether they predict a measured selectivity. A kinetic rule, which we fixed beforehand, turned their energies into a call of growth on one surface, on the other, or with no selectivity. It was right for 22 of 50 published cases (44%), where always saying “no selectivity” is right for 25. Of the 25 selective cases it got 6 and had 3 backwards, and it called 9 of the other 25 selective. Where all the functionals agreed it was right for 19 of 38. On 24 further cases it got 11, as does that same guess. This tests the slabs, the energies and that rule together, and says nothing of any one energy's accuracy. The simpler comparisons of rates that are given here weren't tested themselves, and neither they nor the methods' agreement should be read as a forecast of whether or where a film grows. Each surface is one small, ideal patch, which is taken to stay as it is. A rate is that of the most reactive site that was found, however scarce, so a face with few such sites can seem as reactive as one with many. Steps, grain boundaries, dirt, later reactions, the precursor's decomposition in the gas and the growth of nuclei are left out, so a ratio of first steps' rates isn't a film's selectivity. This method's transition states missed our check against measurements: r²SCAN+rVV10 put 18 of 19, mostly of small molecules on silicon and metals, lower against the gas than experiments do, and was off by 0.38 eV on average (76% of their mean size, or 3.7 decades in a rate at 250 °C), and rev-vdW-DF2 by 0.30 eV (59%). A second check judged r²SCAN+rVV10's mean errors by pass marks that we fixed beforehand. Its measurements are mostly of small molecules, and its desorptions mostly of weakly bound ones, near 200 K. The 55 free-energy barriers to desorption from metals were 22% off, mostly too high, which passes, but is no better than guessing one value for all (rev-vdW-DF2 was 30% off, mostly too low, and misses). Without Au and Ag r²SCAN+rVV10's error is 32%, which would miss. The 31 on bare oxides and graphite were 18% off, which passes (rev-vdW-DF2 was 29% off, and misses). The 20 prefactors of desorption were 1.5 decades off, mostly too high, which only just passes, but is no better than guessing one value for all. The 16 free-energy barriers to a first reaction on metals were 26% off, mostly too low, which misses (rev-vdW-DF2 was 26% off, mostly too low, and misses). The 14 free-energy barriers to a layer's decomposition on metals were 51% off, mostly too high, which misses, and is no better than guessing one value for all (rev-vdW-DF2 was 50% off, and misses). The worst was four times too high, in a perfect layer that left its fragments no free site, and 3 more layers gave no value. The 10 chances that a precursor reacts at a collision were 4.2 decades off, too high in 8, which misses, and is no better than guessing one value for all (rev-vdW-DF2 was 4.0 decades off, too high in 8, and misses). About half of those references are our estimates from the dose that saturates a face, whereas the calculation is for its best site. The 12 chances that H₂ or CH₄ reacts at a collision with a metal were 1.6 decades off, too high in 12, which passes (rev-vdW-DF2 was 1.0 decades off, too high in 10, and passes). The 43 full layers' densities were 27% off, which misses. On metals the outcome was right for 42 of 43 molecules that react on heating, and 18 of 27 that leave whole, which misses. Another 5 of its slowest cases hadn't ended. No rate was checked for a precursor of Mo, Ru or Hf, on a native oxide, or for any precursor on a layer.", "definitions": "Energies are electronic ones, in eV, with no zero-point term. A binding energy, a top and a reaction energy count from the surface and the molecule apart, and are negative where they lie lower. A reaction's top is its highest saddle, or what stands in for one, and its products may lie higher still. Its barrier is that top above the whole molecule's bound state, as it's given. No barrier was searched between that state and the gas or a path's start, so the desorption barrier is taken as the binding's size. A reaction's values are those of the site where its path was followed, and its product may lie lower at another. A table of the fastest reaction's rates takes each method's own fastest at each temperature. But on a layer each reaction's way in from the gas was followed too, and gives the top where it's the harder step. A layer's loss counts from the intact layer, with any co-reactant apart. It's that of one of the better-held molecules, so a weaker one may go sooner, and the last ones later. A method that has no value for it is given r²SCAN+rVV10's in the fates. Those and the uptakes are a freshly dosed layer's, before any co-reactant. A star marks what is bound to the surface, and ·H a molecule or ligand that has taken up a hydrogen.", "rates": {"about": "Rates are by transition-state theory, from each named method's energies on r²SCAN+rVV10's structures, with a value for each temperature. The spread is the range of the methods' logarithms. rev-vdW-DF2 and optB88-vdW are close kin, so their agreement shows little. Gases are ideal, with their translation, rigid rotation, symmetry number and spin. Calculated vibrations are r²SCAN+rVV10's harmonic ones, of the whole molecule and of the surface's light atoms that it engages. A small imaginary one counts as real, and any under 50 cm⁻¹ is raised to that. Estimated vibrations come from a rule of ours, which turns a gas's rigid motions into soft vibrations and is fitted to calculated ones, so their prefactors are only typical ones. On 919 calculated states, most of them outside that fit, it misses the free energy's thermal part by 12% on average (about 13-fold in a rate at 280 °C), and by far more with bulky ligands, so it's shifted to match a like calculated state where there is one. For a bulky precursor that is bonded or reacting on an insulator's layer, that shift instead comes from fits of ours to how tightly its structure is held, made on about 4,000 calculated states. With each face left out in turn, they miss those states' thermal part by 5% on average (about threefold in a rate at 250 °C). They're less sure in the most crowded states, and at a top that is no saddle. On a conductor's layer the same fits are used, and are less sure, since they were made on insulators. They're corrected there by half of their mean miss on the clean face, for that precursor or else for others. Every site is taken to cover 0.2 nm², to match the calculated one, to ignore its neighbours and to trap each molecule that strikes it while it's empty. Desorption follows from that by detailed balance. “At once” marks a constant over kT/h, about 10¹³ s⁻¹, where this theory fails and no spread is given. A reaction's rate is how fast an unreacted site is converted for good, if that were its only reaction. A product can fall back until its by-product leaves, or until a further step uses it up, which is assumed to take a second. Only the time that a site spends unreacted is counted, so a rate can exceed that step's. A reaction with no barrier, whose product lies below the bound molecule, is taken straight from the gas, with no wait as that molecule, so its rate is an upper limit. A layer's group that leaves as a molecule counts as lost only once it's in the gas. An H atom that splits off an arriving molecule on a metal is assumed not to return. The rate includes the wait for a molecule, so it can't exceed the collisions, and methods that all reach that limit may still differ on the barrier. Tunnelling, other conformers and a weakly bound molecule's free gliding are left out, so the spread isn't the whole error. These are single steps on an ideal face, and not rates of growth.", "celsius": [150, 250, 350], "pressures_Pa": {"precursor": 10, "inhibitor": 100, "co-reactant": 100}}, "surfaces": {"W(110)": {"is": "bare W(110)", "work_function_eV": {"r²SCAN+rVV10": 4.99}}, "ZrO₂": {"is": "hydroxylated monoclinic ZrO₂(-111), with 4.5 bridging OH per nm²", "note": "Every OH bridges two Zr, whereas half of those on the like face of HfO₂ are terminal, so the two differ in their sites as well as their cation.", "slab's_band_edges_from_the_vacuum_eV": {"r²SCAN+rVV10": {"highest_filled": -6.52, "lowest_empty": -2.09}, "HSE06-D3(BJ)": {"highest_filled": -7.22, "lowest_empty": -1.67}}}}, "precursor_on_the_clean_surfaces": {"W(110)": {"whole_molecule": {"held_by": "3 bonds between its Hf and the face's W and 3 bonds between its N and the face's W", "shortest_distances_Å": {"its Hf to the face's W": 2.97, "its N to the face's W": 2.3}, "its_most_stretched_bond": "Hf–N, by 7%", "bader_charge_of_the_bound_molecule_e": -0.37, "binding_energy_eV": {"r²SCAN+rVV10": -4.02, "rev-vdW-DF2": -3.41, "optB88-vdW": -3.36, "spread": "0.66 eV (16%)"}, "vibrations": "calculated", "desorption": {"log10_prefactor_per_second_at_250_C": 23.8, "log10_rate_constant_per_second": {"r²SCAN+rVV10": [-23.7, -14.6, -8.5], "rev-vdW-DF2": [-16.6, -8.8, -3.6], "optB88-vdW": [-15.9, -8.3, -3.2], "spread": [7.8, 6.3, 5.3]}}}, "fastest_reaction_by_r²SCAN+rVV10_at_250_C": {"equation": "Hf(NMe₂)₄ → C₈H₂₃HfN₄* + H*, by C–H scission", "sort": "scission of one of its C–H bonds", "lengths_at_its_top_Å": {"C–H, parting": 1.48}, "bader_charge_of_the_gas's_atoms_at_its_end_e": -1.24, "vibrations": "calculated", "log10_prefactor_per_second_at_250_C": 13.2}, "other_reactions": [{"equation": "Hf(NMe₂)₄ → Hf(NMe₂)₃* + NMe₂*", "doubts": ["Some of these results are doubtful; see the notes after them."], "notes_on_the_results": {"doubts": ["At 250 °C its product mostly falls back.", "One of its bonds parts where no saddle was located, so its saddle is that of another stage."]}}]}, "ZrO₂": {"cell": "1.33 nm², 126 atoms before the gas, 1×1 k-points and 540 eV", "doubts": ["Some of these results are doubtful; see the notes after them."], "whole_molecule": {"held_by": "2 bonds between its Hf and the face's O, 2 bonds between its N and the face's Zr and 1 hydrogen bond between its N and the face's H", "shortest_distances_Å": {"its Hf to the face's O": 2.16, "its N to the face's Zr": 2.42, "its N to the face's H": 1.93}, "its_most_stretched_bond": "Hf–N, by 14%", "bader_charge_of_the_bound_molecule_e": 0.07, "binding_energy_eV": {"r²SCAN+rVV10": -2.99, "rev-vdW-DF2": -2.35, "optB88-vdW": -2.74, "HSE06-D3(BJ)": -3.18, "ωB97M-V": -3.26, "spread": "0.91 eV (30%)"}, "vibrations": "calculated", "desorption": {"log10_prefactor_per_second_at_250_C": 25.3, "log10_rate_constant_per_second": {"r²SCAN+rVV10": [-8.6, -2.1, 2.3], "rev-vdW-DF2": [-1.0, 4.0, 7.4], "optB88-vdW": [-5.6, 0.3, 4.3], "HSE06-D3(BJ)": [-10.9, -3.9, 0.7], "ωB97M-V": [-11.8, -4.7, 0.1], "spread": [10.8, 8.7, 7.3]}}}, "fastest_reaction_by_r²SCAN+rVV10_at_250_C": {"equation": "O–H* + Hf(NMe₂)₄ → O–Hf(NMe₂)₃* + HNMe₂", "doubts": ["Its top is the highest structure on the lowest way through all that DFT's search calculated, and may be no true saddle.", "Some of these results are doubtful; see the notes after them."], "sort": "exchange of its NMe₂ with the face's O–H", "lengths_at_its_top_Å": {"O–H, parting": 1.19, "H–N, forming": 1.36, "Hf–O, forming": 2.13}, "reaction_energy_with_the_by_product_in_the_gas_eV": {"r²SCAN+rVV10": -3.19, "rev-vdW-DF2": -2.72, "optB88-vdW": -2.97, "HSE06-D3(BJ)": -3.5, "ωB97M-V": -3.37, "spread": "0.78 eV (24%)"}, "desorption_barrier_of_the_by_product_eV": {"r²SCAN+rVV10": 0.72, "rev-vdW-DF2": 0.64, "optB88-vdW": 0.77, "HSE06-D3(BJ)": 0.72, "ωB97M-V": 0.7, "spread": "0.13 eV (18%)"}, "vibrations": "calculated", "log10_prefactor_per_second_at_250_C": 12.8, "notes_on_the_results": {"doubts": ["An approximate top stands in for its transition state, so its rate is rough."]}}, "other_reactions": [{"equation": "Hf(NMe₂)₄ → Hf(NMe₂)₃* + NMe₂*", "notes_on_the_results": {"doubts": ["At 250 °C its product mostly falls back."]}}], "notes_on_the_results": {"doubts": ["The face has rearranged under the bound molecule, in that 1 of its Zr–O bonds parted. The binding includes that, and no barrier to it was searched for."]}}}, "inhibitor_on_the_clean_surfaces": {"W(110)": {"whole_molecule": {"held_by": "1 bond between its O and the face's W", "shortest_distances_Å": {"its O to the face's W": 2.19}, "bader_charge_of_the_bound_molecule_e": 0.0, "binding_energy_eV": {"r²SCAN+rVV10": -1.14, "rev-vdW-DF2": -0.96, "optB88-vdW": -1.0, "spread": "0.18 eV (16%)"}, "vibrations": "calculated", "desorption": {"log10_prefactor_per_second_at_250_C": 16.3, "log10_rate_constant_per_second": {"r²SCAN+rVV10": [4.0, 6.3, 7.9], "rev-vdW-DF2": [6.1, 8.0, 9.4], "optB88-vdW": [5.6, 7.7, 9.1], "spread": [2.1, 1.7, 1.5]}}}, "fastest_reaction_by_r²SCAN+rVV10_at_250_C": {"equation": "EtOH → OEt* + H*, by O–H scission", "sort": "scission of its O–H bond", "lengths_at_its_top_Å": {"O–H, parting": 1.18}, "bader_charge_of_the_gas's_atoms_at_its_end_e": -1.14, "reaction_energy_eV": {"r²SCAN+rVV10": -2.78, "rev-vdW-DF2": -2.43, "optB88-vdW": -2.44, "spread": "0.35 eV (13%)"}, "vibrations": "calculated", "log10_prefactor_per_second_at_250_C": 12.6}, "other_reactions": [{"equation": "EtOH → C₂H₅O* + H*, by C–H scission", "doubts": ["Some of these results are doubtful; see the notes after them."], "r²SCAN+rVV10": {"reaction_energy_eV": -1.9}, "notes_on_the_results": {"doubts": ["Its reaction energy is that of a lower form of the product, to which no way was calculated."]}}]}, "ZrO₂": {"cell": "1.33 nm², 126 atoms before the gas, 1×1 k-points and 540 eV", "doubts": ["Some of these results are doubtful; see the notes after them."], "whole_molecule": {"held_by": "1 bond between its O and the face's Zr and 1 hydrogen bond between its H and the face's O", "shortest_distances_Å": {"its O to the face's Zr": 2.24, "its H to the face's O": 1.48}, "its_most_stretched_bond": "O–H, by 9%", "bader_charge_of_the_bound_molecule_e": 0.0, "binding_energy_eV": {"r²SCAN+rVV10": -1.38, "rev-vdW-DF2": -1.24, "optB88-vdW": -1.33, "HSE06-D3(BJ)": -1.44, "ωB97M-V": -1.35, "spread": "0.20 eV (14%)"}, "vibrations": "calculated", "desorption": {"log10_prefactor_per_second_at_250_C": 17.2, "log10_rate_constant_per_second": {"r²SCAN+rVV10": [1.5, 4.5, 6.5], "rev-vdW-DF2": [3.2, 5.9, 7.7], "optB88-vdW": [2.1, 5.0, 6.9], "HSE06-D3(BJ)": [0.8, 4.0, 6.1], "ωB97M-V": [1.9, 4.8, 6.8], "spread": [2.4, 1.9, 1.6]}}}, "fastest_reaction_by_r²SCAN+rVV10_at_250_C": {"equation": "OH* + EtOH → OEt* + H₂O", "doubts": ["Some of these results are doubtful; see the notes after them."], "sort": "condensation of its O–H with the face's O–H group", "reaction_energy_with_the_by_product_in_the_gas_eV": {"r²SCAN+rVV10": -0.1, "rev-vdW-DF2": -0.11, "optB88-vdW": -0.17, "HSE06-D3(BJ)": -0.19, "ωB97M-V": -0.09, "spread": "0.10 eV (100%)"}, "desorption_barrier_of_the_by_product_eV": {"r²SCAN+rVV10": 1.33, "rev-vdW-DF2": 1.18, "optB88-vdW": 1.22, "HSE06-D3(BJ)": 1.27, "ωB97M-V": 1.3, "spread": "0.15 eV (11%)"}, "vibrations": "calculated", "notes_on_the_results": {"doubts": ["No barrier was found on the path to its product, so its rate is an upper limit."]}}, "other_reactions": [{"equation": "EtOH → OEt* + H*, by O–H scission", "doubts": ["Some of these results are doubtful; see the notes after them."], "r²SCAN+rVV10": {"reaction_energy_eV": -1.0}, "notes_on_the_results": {"doubts": ["At 250 °C its product mostly falls back.", "Another proposed path, which might be lower, came to nothing in DFT."]}}], "notes_on_the_results": {"doubts": ["The face has rearranged under the bound molecule, in that 1 of its Zr–O bonds parted. The binding includes that, and no barrier to it was searched for."]}}}, "inhibitor_layers": {"W(110)": {"form": "a layer of C₂H₅O from EtOH, held by O–W bonds (EtOH → C₂H₅O* + ½ H₂)", "molecules_in_the_cell": 10, "molecules_per_nm2": 6.7, "height_Å": 4.8, "bonds_to_the_face": {"O–W": {"for_each_molecule": 2.0, "mean_Å": 2.15}}, "share_of_the_face_hidden_from_above": 0.98, "widest_opening_from_above_Å": 0.6, "widest_opening_with_one_missing_Å": 1.3, "energy_of_adding_the_first_eV": {"r²SCAN+rVV10": -1.84, "rev-vdW-DF2": -1.68, "optB88-vdW": -1.75, "spread": "0.16 eV (9%)"}, "loss_by_heat": {"equation": "C₂H₅O* → C₂H₅* + O*", "doubts": ["Some of these results are doubtful; see the notes after them."], "reaction_energy_eV": {"r²SCAN+rVV10": -1.39, "rev-vdW-DF2": -1.13, "optB88-vdW": -1.13, "spread": "0.26 eV (19%)"}, "vibrations": "calculated and estimated", "log10_rate_of_crossing_its_top_per_molecule_per_second": {"r²SCAN+rVV10": [4.7, 6.3, 7.5], "rev-vdW-DF2": [4.4, 6.1, 7.3], "optB88-vdW": [4.2, 6.0, 7.2], "spread": [0.5, 0.3, 0.3]}, "notes_on_the_results": {"doubts": ["In C₂H₅O* → C₂H₅* + O* nothing was followed to the gas. Its products lie where the path ended, which may be far above their lowest places. So the molecule may decompose nearly as fast as it crosses that top.", "A path with a saddle 0.19 eV lower was passed over, for its poorer product or its other stages.", "The layer is crowded, in that its weakest molecule gains 1.1 eV less than a lone one in r²SCAN+rVV10. Any one molecule's loss can relieve that, so a fast loss may only thin the layer."]}}, "loss_by_H₂O": {"equation": "C₂H₅O* + H₂O → EtOH + OH*", "doubts": ["Some of these results are doubtful; see the notes after them."], "reaction_energy_with_the_by_product_in_the_gas_eV": {"r²SCAN+rVV10": -0.55, "rev-vdW-DF2": -0.47, "optB88-vdW": -0.39, "spread": "0.16 eV (29%)"}, "vibrations": "calculated", "log10_rate_per_molecule_per_second": {"r²SCAN+rVV10": [5.8, 5.6, 5.3], "rev-vdW-DF2": [5.2, 4.6, 4.0], "optB88-vdW": [5.4, 4.7, 4.2], "spread": [0.6, 1.0, 1.3]}, "notes_on_the_results": {"doubts": ["This is of H₂O's binding. The face has rearranged under the bound molecule, in that 1 of its W–O bonds parted. The binding includes that, and no barrier to it was searched for.", "The layer is crowded, in that its weakest molecule gains 1.1 eV less than a lone one in r²SCAN+rVV10. Any one molecule's loss can relieve that, so a fast loss may only thin the layer."]}}}, "ZrO₂": {"form": "a layer of C₂H₅O from EtOH, held by O–Zr bonds, in place of some of the face's OH (EtOH + OH* → C₂H₅O* + H₂O)", "molecules_in_the_cell": 6, "molecules_per_nm2": 4.5, "height_Å": 3.0, "bonds_to_the_face": {"O–Zr": {"for_each_molecule": 1.8, "mean_Å": 2.23}}, "share_of_the_face_hidden_from_above": 0.75, "widest_opening_from_above_Å": 2.5, "widest_opening_with_one_missing_Å": 3.4, "energy_of_adding_the_first_eV": {"r²SCAN+rVV10": -0.2, "rev-vdW-DF2": -0.17, "optB88-vdW": -0.24, "HSE06-D3(BJ)": -0.24, "ωB97M-V": -0.22, "spread": "0.07 eV (35%)"}, "loss_by_heat": {"equation": "C₂H₅O* → C₂H₄ + O* + H*", "reaction_energy_with_the_by_product_in_the_gas_eV": {"r²SCAN+rVV10": 1.34, "rev-vdW-DF2": 1.24, "optB88-vdW": 1.33, "HSE06-D3(BJ)": 1.36, "ωB97M-V": 1.32, "spread": "0.12 eV (9%)"}, "vibrations": "calculated", "log10_rate_per_molecule_per_second": {"r²SCAN+rVV10": [-6.8, -3.0, -0.5], "rev-vdW-DF2": [-6.7, -3.0, -0.5], "optB88-vdW": [-7.0, -3.2, -0.6], "HSE06-D3(BJ)": [-6.8, -3.1, -0.5], "ωB97M-V": [-7.7, -3.8, -1.1], "spread": [1.0, 0.8, 0.6]}}, "loss_by_H₂O": {"equation": "C₂H₅O* + H₂O → EtOH + OH*", "doubts": ["Some of these results are doubtful; see the notes after them."], "reaction_energy_with_the_by_product_in_the_gas_eV": {"r²SCAN+rVV10": 0.3, "rev-vdW-DF2": 0.26, "optB88-vdW": 0.37, "HSE06-D3(BJ)": 0.35, "ωB97M-V": 0.37, "spread": "0.11 eV (37%)"}, "vibrations": "calculated", "log10_rate_per_molecule_per_second": {"r²SCAN+rVV10": [0.2, 3.4, 4.2], "rev-vdW-DF2": [2.6, 3.9, 3.7], "optB88-vdW": [0.9, 3.2, 3.6], "HSE06-D3(BJ)": [0.7, 3.3, 3.8], "ωB97M-V": [-0.2, 2.9, 3.3], "spread": [2.8, 1.0, 0.9]}, "notes_on_the_results": {"doubts": ["Another proposed path, which might be lower, came to nothing in DFT.", "Bonds other than its own changed too, and the energies include that."]}}}}, "precursor_on_a_full_layer": {"W(110)": {"note": "These take the layer as given, though r²SCAN+rVV10 doesn't show it to stay at 150 or 250 or 350 °C.", "cell": "1.48 nm², with 164 atoms in the slab and its layer, 2×2 k-points and a cutoff of 540 eV", "whole_molecule": {"held_by": "no bond or hydrogen bond, going by distances", "shortest_distances_Å": {"its Hf to an inhibitor's H": 3.27}, "height_of_its_Hf_above_the_undisturbed_layer's_highest_heavy_atom_Å": 3.2, "bader_charge_of_the_bound_molecule_e": 0.02, "binding_energy_eV": {"r²SCAN+rVV10": -0.73, "rev-vdW-DF2": -0.61, "optB88-vdW": -0.92, "spread": "0.31 eV (42%)"}, "vibrations": "estimated", "desorption": {"log10_rate_constant_per_second": {"r²SCAN+rVV10": [11.7, "at once", "at once"], "rev-vdW-DF2": ["at once", "at once", "at once"], "optB88-vdW": [9.4, 11.3, 12.5]}}}, "fastest_reaction_by_r²SCAN+rVV10_at_250_C": {"equation": "Hf(NMe₂)₄ → C₈H₂₃HfN₄* + H*, by C–H scission", "doubts": ["Some of these results are doubtful; see the notes after them."], "sort": "scission of one of its C–H bonds", "lengths_at_its_top_Å": {"C–H, parting": 1.79}, "reaction_energy_eV": {"r²SCAN+rVV10": 0.33, "rev-vdW-DF2": 0.55, "optB88-vdW": 0.28, "spread": "0.27 eV (82%)"}, "vibrations": "estimated", "log10_prefactor_per_second_at_250_C": 10.1, "notes_on_the_results": {"doubts": ["Its saddle wasn't followed down to the reactants and the products.", "Its product has a HfC₈H₂₃N₄ with no bond to the face or the layer. Whether that would stay wasn't calculated.", "The search moved inhibitors by up to 1.5 Å across the face, and the energies include that. No barrier to those moves was calculated, so the layer may block more than this shows."]}}, "other_reactions": [{"equation": "Hf(NMe₂)₄ → Hf(NMe₂)₃* + NMe₂*", "doubts": ["Its way in between the inhibitors wasn't followed all the way from the gas, and may have a higher point.", "Some of these results are doubtful; see the notes after them."], "r²SCAN+rVV10": {"reaction_energy_eV": 2.04}, "notes_on_the_results": {"doubts": ["Its product has a HfC₆H₁₈N₃ with no bond to the face or the layer. Whether that would stay wasn't calculated.", "The search moved inhibitors by up to 2.9 Å across the face, and the energies include that. No barrier to those moves was calculated, so the layer may block more than this shows."]}}, {"equation": "[C₂H₅O]* + Hf(NMe₂)₄ → NMe₂* + [C₂H₅O]Hf(NMe₂)₃, where the inhibitor's group is in square brackets", "doubts": ["Some of these results are doubtful; see the notes after them."], "r²SCAN+rVV10": {"reaction_energy_with_the_by_product_in_the_gas_eV": -0.06}, "notes_on_the_results": {"doubts": ["Its saddle wasn't followed down to the reactants and the products.", "The surface without what leaves was built afresh from the undisturbed layer, which gave a lower form than the search's own. No path to that form was searched."]}}]}, "ZrO₂": {"cell": "1.33 nm², with 162 atoms in the slab and its layer, 1×1 k-points and a cutoff of 540 eV", "not_searched": ["The layer leaves no site for exchange of its NMe₂ with the face's O–H.", "The clean face's reaction Hf(NMe₂)₄ → Hf(NMe₂)₃* + NMe₂* wasn't searched here."], "whole_molecule": {"held_by": "no bond or hydrogen bond, going by distances", "shortest_distances_Å": {"its Hf to an inhibitor's H": 3.12}, "height_of_its_Hf_above_the_undisturbed_layer's_highest_heavy_atom_Å": 3.0, "bader_charge_of_the_bound_molecule_e": 0.01, "binding_energy_eV": {"r²SCAN+rVV10": -0.65, "rev-vdW-DF2": -0.55, "optB88-vdW": -0.84, "HSE06-D3(BJ)": -0.73, "ωB97M-V": -0.74, "spread": "0.29 eV (45%)"}, "vibrations": "estimated", "desorption": {"log10_rate_constant_per_second": {"r²SCAN+rVV10": [12.6, "at once", "at once"], "rev-vdW-DF2": ["at once", "at once", "at once"], "optB88-vdW": [10.4, 12.1, "at once"], "HSE06-D3(BJ)": [11.8, "at once", "at once"], "ωB97M-V": [11.6, "at once", "at once"]}}}}}, "precursor_on_a_layer_with_one_molecule_missing": {"W(110)": {"note": "These take the layer as given, though r²SCAN+rVV10 doesn't show it to stay at 150 or 250 or 350 °C.", "cell": "1.48 nm², with 156 atoms in the slab and its layer, 2×2 k-points and a cutoff of 540 eV", "whole_molecule": {"held_by": "no bond or hydrogen bond, going by distances", "shortest_distances_Å": {"its N to an inhibitor's H": 2.54}, "height_of_its_Hf_above_the_undisturbed_layer's_highest_heavy_atom_Å": 3.5, "bader_charge_of_the_bound_molecule_e": 0.02, "binding_energy_eV": {"r²SCAN+rVV10": -0.71, "rev-vdW-DF2": -0.57, "optB88-vdW": -0.84, "spread": "0.27 eV (38%)"}, "vibrations": "estimated", "desorption": {"log10_rate_constant_per_second": {"r²SCAN+rVV10": [11.9, "at once", "at once"], "rev-vdW-DF2": ["at once", "at once", "at once"], "optB88-vdW": [10.4, 12.1, "at once"]}}}, "fastest_reaction_by_r²SCAN+rVV10_at_250_C": {"equation": "Hf(NMe₂)₄ → C₈H₂₃HfN₄* + H*, by C–H scission", "doubts": ["Some of these results are doubtful; see the notes after them."], "sort": "scission of one of its C–H bonds", "lengths_at_its_top_Å": {"C–H, parting": 1.89}, "reaction_energy_eV": {"r²SCAN+rVV10": 0.48, "rev-vdW-DF2": 0.84, "optB88-vdW": 0.58, "spread": "0.36 eV (75%)"}, "vibrations": "estimated", "log10_prefactor_per_second_at_250_C": 10.7, "notes_on_the_results": {"doubts": ["By r²SCAN+rVV10 at 250 °C its H could return within a second, so its rate holds only if that H is carried off.", "The search met a form of the layer that lies 0.21 eV below the one that it was given, and its energies count from that."]}}, "notes_on_the_results": {"doubts": ["The search met a form of the layer that lies 0.21 eV below the one that it was given, and its energies count from that."]}}, "ZrO₂": {"cell": "1.33 nm², with 156 atoms in the slab and its layer, 1×1 k-points and a cutoff of 540 eV", "doubts": ["Some of these results are doubtful; see the notes after them."], "not_searched": ["The clean face's reaction Hf(NMe₂)₄ → Hf(NMe₂)₃* + NMe₂* wasn't searched here."], "whole_molecule": {"held_by": "bonding of its Hf to the face's O", "shortest_distances_Å": {"its Hf to the face's O": 2.3}, "height_of_its_Hf_above_the_undisturbed_layer's_highest_heavy_atom_Å": 0.5, "bader_charge_of_the_bound_molecule_e": -0.03, "binding_energy_eV": {"r²SCAN+rVV10": -1.08, "rev-vdW-DF2": -0.74, "optB88-vdW": -1.19, "HSE06-D3(BJ)": -1.26, "ωB97M-V": -1.29, "spread": "0.55 eV (51%)"}, "vibrations": "estimated", "desorption": {"log10_prefactor_per_second_at_250_C": 21.7, "log10_rate_constant_per_second": {"r²SCAN+rVV10": [9.8, 12.1, "at once"], "rev-vdW-DF2": ["at once", "at once", "at once"], "optB88-vdW": [8.6, 11.1, 12.8], "HSE06-D3(BJ)": [7.7, 10.4, 12.2], "ωB97M-V": [7.4, 10.2, 12.0]}}}, "fastest_reaction_by_r²SCAN+rVV10_at_250_C": {"equation": "O–H* + Hf(NMe₂)₄ → O–Hf(NMe₂)₃* + HNMe₂", "doubts": ["Some of these results are doubtful; see the notes after them."], "sort": "exchange of its NMe₂ with the face's O–H", "lengths_at_its_top_Å": {"O–H, parting": 1.08, "H–N, forming": 1.52, "Hf–O, forming": 2.14}, "reaction_energy_with_the_by_product_in_the_gas_eV": {"r²SCAN+rVV10": -1.26, "rev-vdW-DF2": -1.05, "optB88-vdW": -1.37, "HSE06-D3(BJ)": -1.49, "ωB97M-V": -1.4, "spread": "0.44 eV (35%)"}, "desorption_barrier_of_the_by_product_eV": {"r²SCAN+rVV10": 0.79, "rev-vdW-DF2": 0.59, "optB88-vdW": 0.77, "HSE06-D3(BJ)": 0.73, "ωB97M-V": 0.91, "spread": "0.32 eV (41%)"}, "vibrations": "calculated and estimated", "log10_prefactor_per_second_at_250_C": 12.1, "notes_on_the_results": {"doubts": ["Other bonds changed too, or an inhibitor was pushed up, and the energies include that."]}}, "notes_on_the_results": {"doubts": ["Other bonds changed too, or an inhibitor was pushed up, and the energies include that."]}}}, "comparison": {"about": "These are calculated steps on ideal slabs, and no forecast of whether or where a film grows, even where the methods agree. A rule that we built on such steps called 22 of 50 published cases of selective deposition rightly (44%), where always saying “no selectivity” gets 25. What follows comes from the same states as the rates above. The precursor's uptake is how often an empty site gains it for at least a second. Where the bound molecule stays that long, every collision is assumed to count, less any that a calculated saddle before that state turns back. Otherwise it's the collisions times the chance of its likeliest reaction that leaves its central atom there. It has a range where a product can fall back or carry that atom off, or where the whole molecule, if it ignored its neighbours, would fill most sites but leaves within a second, as the further step that uses that state up takes a second or no time. Where r²SCAN+rVV10 has a by-product leave within that second, its calculated exit is the further step, and gives no range. By our own criterion the inhibitor stays where a lone molecule takes the layer's form within 100 s at 100 Pa, and then can't return to the gas within a second. A form that loses an H to a metal, or an acidic one to a bare metallic nitride's N or a metal's adsorbed O (whose hop to the metal is assumed), stays instead unless it's over 0.2 eV uphill in free energy, with that H adsorbed or gone as H₂ at 0.1 Pa, and always where we lack the H's energy. The layer is then taken to be complete, unless heat removes one of its molecules, or takes one over the top of a scission on a metal (other than a β hydrogen's), within a second, which may only thin it, and the precursor then has no rate. Nor has it where a form that wouldn't last crosses such a top, or loses one of two fragments other than H, sooner than it returns to the gas. Otherwise, where no form stays the surface is taken to be clean, though a few molecules may still break there, and where only another form does, whose layer wasn't calculated, the precursor has no rate. A layer is full by our own cut-off on what a further molecule gains, and a missing molecule's site is as it was before the inhibitor came. Further bonds, cross-links and reactions of a molecule's leftover ligands are left out, and only a few sorts of loss were searched. A form that has given off a by-product is assumed not to return, though on a hydroxylated oxide it might, by taking a neighbouring OH's proton.", "the_inhibitor's_fate": {"W(110)": {"r²SCAN+rVV10": ["thins or decomposes", "thins or decomposes", "thins or decomposes"], "rev-vdW-DF2": ["thins or decomposes", "thins or decomposes", "thins or decomposes"], "optB88-vdW": ["thins or decomposes", "thins or decomposes", "thins or decomposes"]}, "ZrO₂": {"r²SCAN+rVV10": ["stays", "stays", "stays"], "rev-vdW-DF2": ["stays", "stays", "stays"], "optB88-vdW": ["stays", "stays", "stays"], "HSE06-D3(BJ)": ["stays", "stays", "stays"], "ωB97M-V": ["stays", "stays", "stays"]}}, "log10_of_the_precursor's_uptake_on_W(110)_over_that_on_ZrO₂": {"without the inhibitor": {"r²SCAN+rVV10": [0.0, 0.0, 0.0], "rev-vdW-DF2": [0.0, 0.0, 0.0], "optB88-vdW": [0.0, 0.0, 0.0], "spread": [0.0, 0.0, 0.0]}}, "at_250_C": {"the inhibitor": "By r²SCAN+rVV10, on W(110) the inhibitor thins or decomposes, and on ZrO₂ it stays. On W(110) heat breaks up a better-held molecule of the layer in very roughly 10^-6 s (C₂H₅O* → C₂H₅* + O*, -1.4 eV), though its fragments may rejoin. What that leaves can differ from the calculated gap. On W(110) H₂O removes a better-held molecule of the layer in about 10^-6 s (C₂H₅O* + H₂O → EtOH + OH*, -0.5 eV), which may only thin it, as it's crowded. What that leaves can differ from the calculated gap. On ZrO₂ H₂O removes a better-held molecule of the layer in very roughly 10^-3 s (C₂H₅O* + H₂O → EtOH + OH*, +0.3 eV). What that leaves can differ from the calculated gap.", "without the inhibitor": "By r²SCAN+rVV10, on W(110) the precursor binds by 4.0 eV and stays, and is assumed to be taken up at every collision, which is an upper limit, as any barrier on its way in is left out. On ZrO₂ the precursor binds by 3.0 eV and stays, and is assumed to be taken up at every collision, which is an upper limit, as any barrier on its way in is left out. On ZrO₂ the face has to rearrange to reach its bound state. Its calculated uptake is within tenfold on the two by all 3 methods. It's over 1 s⁻¹ on both by all 3 methods."}}, "run_times": {"about": "Measured hours of all the calculations that this pair draws on, most of which other records share. A card is a GPU.", "programs": ["dft", "dft", "PET-MAD-S 1.6.0", "dft-python", "simple-dftd3 1.7"], "r²SCAN+rVV10": {"core_hours": 2117.09}, "rev-vdW-DF2": {"core_hours": 206.8}, "optB88-vdW": {"core_hours": 203.37}, "HSE06-D3(BJ)": {"core_hours": 110.97, "card_hours": 0.09}, "ωB97M-V": {"core_hours": 380.34, "card_hours": 0.24}, "searches, and other runs": {"core_hours": 930.02, "card_hours": 0.35}}}